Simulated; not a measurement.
{"material": "amorphous SiO₂/largely crystalline HfO₂ with an oxide layer of B, at 3.6×10¹⁴ cations/cm²", "family": "thinner and thicker dipole layers between amorphous silica and largely crystalline hafnia", "design": {"dopant": "B", "codopant": null, "share": 50, "cations": 4}, "added_cations_1e14_per_cm2": {"B": 3.63}, "method": "Learned potentials made this structure. NEP89 quenched the two films, and PET-MAD relaxed them, and then, with every mass set to 25 u, melted the middle of the stack at 5000 K, held it at 3200 K for 4.5 ps, cooled it to 1400 K in 9 ps and then to 100 K, and relaxed it. r²SCAN at 500 eV (PAW, Γ point, dipole correction) then relaxed it for up to 12 steps, towards 0.12 eV/Å. Atoms tagged 0 stayed where the potentials put them, and those tagged 2 moved as one body. The undoped stacks' and crystalline oxides' values were calculated beforehand in the DFT code, with the same PAW files. A threshold shift is the vacuum step of a blank, which is the same stack with a layer of HfO₂, less this stack's. The blank's layer has as many cations as this one. What HSE06 adds to the blank is taken from a blank with eight. No cell was tested for whether bonds still join the silica to the hafnia.", "check_against_measurements": "At this dose the method failed its check. With La, Al and Y, mean shifts from the blank were 0.165 V off, where predicting no shift gives 0.166, though the three came out in the measured order. From the stack with no layer, which wasn't the check's zero, they were 0.05 V off. The measured values were interpolated or scaled from other doses, and the other elements and quantities are unchecked at this one. No measured shift was compared for B.", "limits": "There is no silicon channel, gate metal or fixed charge, and the layer was put at the interface by hand. The potentials have no explicit long-range electrostatics. PET-MAD's energies favour large dipoles more than r²SCAN's do, so it probably exaggerates differences between layers. The slab's free faces can set its gap. The melt's height is fixed by an assumed volume for each oxide, which the added thickness mostly repeats.", "note": "This is one small glass. Its step scatters from glass to glass by 0.6 to 1.2 V, depending on the layer, so only the mean of many is a prediction. A state's shares are as the DFT code divides it among the atoms, and another division would give other shares.", "zero_of_the_shifts": "The blank only adds HfO₂ to HfO₂, which should shift nothing, yet its vacuum step lies 0.21 ± 0.05 V from that of the stack with no layer, for an unknown cause. So the zero of these shifts is unsure by about that much, and those from the blank were mostly more negative than the measured ones. This layer's mean shift is negative from the blank and positive from the stack with no layer, so the calculation doesn't show which way it moves a threshold.", "threshold_shift_of_all_cells_V": {"mean": -0.098, "standard_error": 0.08, "cells": 127, "mean_from_the_stack_with_no_layer": 0.111}, "r2SCAN": {"vacuum_step_hafnia_less_silica_eV": 1.135, "slab_gap_eV": 2.03, "highest_filled_state_shares": {"O": 0.96, "Si": 0.0, "Hf": 0.04, "B": 0.0}, "lowest_empty_state_shares": {"O": 0.54, "Si": 0.46, "Hf": 0.0, "B": 0.0}, "threshold_shift_V": -2.921, "largest_force_left_eV_per_angstrom": 0.091, "dopants": {"B": {"effective_coordination_number": 3.15, "oxygen_bond_angstrom": 1.401, "share_of_its_oxygens_on_Si": 0.18, "share_of_its_oxygens_on_Hf": 0.73}}, "Si_O_Si_bridges": 43, "oxygens_on_one_Si": 9, "O_O_bonds": 0}, "structure_from_the_learned_potentials": {"cell_angstrom": [10.5, 10.5, 28.0], "elements": "O O O O O Si Si O Si Si Si Si O O O O O O Si O O O Si O Si Si O Si Si O O O O O O Si O O O O Si O O O O Si Si Si O O O Si Si Si O O O O O O O Si O O O Si O O Si Si O O Hf O O O Hf Hf O O O O Hf O O Hf O O Hf O Hf O O O Hf O O O O O Hf Hf O O O O O O O Hf O O O O O O O Hf Hf Hf Hf O O O O O Hf O O Hf Hf O O Hf Hf O O Hf Hf O Hf Hf O O O O B B O B O O O B", "tags": "0001110111010010110000111011001110100011000101001010110000100111100011111221121121211121112222111222211222222112111211222111222222121121121112211111111111", "positions_angstrom": [[0.65, 7.372, 8.783], [7.923, 1.244, 9.012], [8.606, 9.774, 5.999], [1.847, 2.896, 11.21], [3.243, 9.889, 10.155], [7.8, 6.691, 10.208], [7.054, 9.508, 6.442], [6.384, 6.41, 10.918], [8.827, 2.582, 8.979], [5.396, 5.583, 11.934], [3.577, 5.791, 7.374], [4.508, 10.449, 11.012], [9.646, 9.429, 8.307], [1.666, 3.479, 5.447], [8.699, 8.06, 10.217], [0.365, 2.667, 7.545], [0.401, 6.524, 12.951], [5.106, 9.07, 11.608], [6.63, 6.561, 7.177], [2.725, 1.775, 7.069], [2.504, 6.864, 6.775], [7.392, 6.573, 8.622], [2.471, 1.759, 12.192], [3.973, 1.245, 11.837], [6.666, 3.943, 14.235], [6.426, 0.661, 8.749], [5.701, 0.605, 10.137], [9.586, 5.711, 12.49], [10.016, 9.482, 6.739], [9.395, 3.806, 5.674], [10.1, 4.121, 12.334], [8.877, 5.731, 10.97], [3.709, 9.214, 16.702], [0.58, 0.2, 6.556], [4.593, 0.309, 14.494], [1.262, 1.297, 7.558], [8.175, 3.65, 7.987], [7.003, 2.709, 5.748], [9.914, 2.997, 10.025], [4.138, 4.898, 11.1], [0.353, 3.848, 6.398], [1.536, 0.612, 8.987], [5.041, 6.431, 7.466], [2.399, 2.26, 13.695], [3.737, 4.37, 6.628], [3.938, 7.97, 12.051], [5.783, 1.675, 6.057], [3.136, 2.977, 6.063], [9.688, 8.175, 14.584], [4.432, 2.27, 5.33], [1.478, 0.547, 11.779], [7.929, 3.869, 6.401], [2.859, 5.683, 10.405], [1.688, 10.272, 10.382], [6.676, 9.743, 8.015], [6.801, 7.912, 6.272], [5.627, 1.62, 7.692], [6.175, 0.134, 5.616], [4.731, 6.77, 12.832], [0.434, 5.36, 7.015], [0.163, 8.031, 6.322], [10.101, 8.424, 9.492], [0.557, 9.157, 10.532], [6.24, 4.475, 12.74], [3.105, 7.224, 10.839], [0.928, 6.899, 7.228], [2.892, 5.455, 8.806], [7.207, 5.324, 6.29], [5.169, 1.489, 15.39], [0.549, 3.828, 11.079], [1.301, 5.193, 10.638], [3.365, 4.072, 18.401], [0.789, 6.729, 14.941], [1.478, 0.021, 20.657], [10.222, 8.126, 22.667], [6.758, 6.476, 18.913], [3.132, 9.516, 14.784], [3.225, 1.438, 21.14], [3.987, 2.354, 16.232], [0.711, 4.586, 14.816], [6.727, 0.068, 22.612], [0.957, 8.315, 16.759], [10.223, 6.686, 21.143], [8.539, 4.708, 17.539], [2.947, 8.878, 12.893], [8.355, 3.092, 18.7], [4.974, 7.801, 20.853], [1.61, 5.824, 16.788], [1.181, 1.755, 18.221], [5.946, 2.513, 14.417], [4.975, 9.274, 22.242], [8.486, 5.272, 20.658], [3.225, 0.068, 22.613], [8.472, 7.798, 20.856], [2.392, 3.472, 15.216], [3.117, 1.438, 18.888], [0.238, 3.617, 18.603], [6.721, 8.127, 22.67], [4.974, 2.552, 20.85], [6.726, 5.317, 22.612], [4.975, 4.024, 22.241], [1.55, 5.087, 18.614], [8.238, 3.726, 14.542], [10.228, 5.317, 22.617], [3.225, 5.319, 22.615], [3.226, 8.128, 22.668], [8.486, 0.021, 20.658], [1.477, 5.271, 20.658], [10.227, 0.066, 22.615], [8.6, 6.776, 17.995], [1.385, 10.21, 15.336], [8.475, 2.55, 20.855], [3.226, 6.641, 18.958], [8.486, 8.744, 18.089], [2.662, 7.463, 15.015], [1.474, 7.799, 20.857], [5.962, 1.029, 16.732], [2.916, 7.513, 17.076], [3.223, 6.689, 21.142], [6.722, 6.688, 21.143], [1.475, 9.274, 22.242], [3.782, 4.848, 14.889], [8.43, 6.214, 13.547], [9.356, 6.172, 15.831], [4.98, 0.025, 20.657], [10.227, 2.877, 22.664], [8.475, 9.272, 22.242], [6.723, 2.878, 22.666], [1.478, 2.549, 20.853], [1.477, 4.023, 22.242], [8.666, 0.134, 17.714], [3.227, 2.877, 22.667], [6.977, 1.472, 18.981], [5.016, 5.378, 18.556], [6.724, 1.44, 21.142], [10.296, 6.458, 18.975], [6.119, 3.724, 18.323], [8.478, 4.023, 22.242], [4.973, 2.048, 18.172], [8.761, 2.238, 16.95], [9.568, 3.906, 15.948], [10.226, 1.436, 21.14], [4.976, 5.274, 20.656], [1.045, 2.603, 16.433], [7.677, 7.835, 15.354], [0.322, 0.007, 17.432], [8.64, 8.851, 15.274], [4.815, 5.388, 15.563], [9.831, 1.417, 19.077], [0.871, 9.661, 16.47], [4.6, 6.209, 16.686], [6.114, 5.047, 15.318], [8.646, 10.086, 15.773], [8.655, 6.946, 14.752]]}, "structure_after_r2SCAN": {"cell_angstrom": [10.5, 10.5, 28.0], "elements": "O O O O O Si Si O Si Si Si Si O O O O O O Si O O O Si O Si Si O Si Si O O O O O O Si O O O O Si O O O O Si Si Si O O O Si Si Si O O O O O O O Si O O O Si O O Si Si O O Hf O O O Hf Hf O O O O Hf O O Hf O O Hf O Hf O O O Hf O O O O O Hf Hf O O O O O O O Hf O O O O O O O Hf Hf Hf Hf O O O O O Hf O O Hf Hf O O Hf Hf O O Hf Hf O Hf Hf O O O O B B O B O O O B", "tags": "0001110111010010110000111011001110100011000101001010110000100111100011111221121121211121112222111222211222222112111211222111222222121121121112211111111111", "positions_angstrom": [[0.65, 7.372, 8.783], [7.923, 1.244, 9.012], [8.606, 9.774, 5.999], [1.822, 2.867, 11.235], [3.222, 9.876, 10.17], [7.759, 6.63, 10.232], [7.054, 9.508, 6.442], [6.338, 6.311, 10.933], [8.802, 2.594, 9.008], [5.315, 5.509, 11.962], [3.577, 5.791, 7.374], [4.466, 10.444, 11.055], [9.646, 9.429, 8.307], [1.666, 3.479, 5.447], [8.69, 7.987, 10.216], [0.365, 2.667, 7.545], [0.163, 6.402, 13.093], [4.996, 9.072, 11.726], [6.63, 6.561, 7.177], [2.725, 1.775, 7.069], [2.504, 6.864, 6.775], [7.392, 6.573, 8.622], [2.4, 1.723, 12.248], [3.918, 1.247, 11.865], [6.265, 3.718, 14.303], [6.426, 0.661, 8.749], [5.672, 0.536, 10.127], [9.413, 5.549, 12.571], [10.016, 9.482, 6.739], [9.395, 3.806, 5.674], [10.027, 4.01, 12.335], [8.797, 5.648, 11.005], [3.307, 8.916, 16.78], [0.58, 0.2, 6.556], [4.059, 0.136, 14.534], [1.262, 1.297, 7.558], [8.175, 3.65, 7.987], [7.003, 2.709, 5.748], [9.919, 3.014, 10.005], [4.072, 4.852, 11.089], [0.353, 3.848, 6.398], [1.536, 0.612, 8.987], [5.041, 6.431, 7.466], [2.148, 2.185, 13.736], [3.737, 4.37, 6.628], [3.861, 7.916, 12.109], [5.783, 1.675, 6.057], [3.136, 2.977, 6.063], [9.234, 7.898, 14.775], [4.432, 2.27, 5.33], [1.44, 0.507, 11.782], [7.929, 3.869, 6.401], [2.822, 5.669, 10.408], [1.668, 10.259, 10.384], [6.676, 9.743, 8.015], [6.801, 7.912, 6.272], [5.627, 1.62, 7.692], [6.175, 0.134, 5.616], [4.672, 6.705, 12.849], [0.434, 5.36, 7.015], [0.163, 8.031, 6.322], [10.078, 8.402, 9.495], [0.531, 9.149, 10.518], [6.004, 4.313, 12.786], [3.104, 7.206, 10.818], [0.928, 6.899, 7.228], [2.892, 5.455, 8.806], [7.207, 5.324, 6.29], [4.686, 1.287, 15.432], [0.532, 3.804, 11.11], [1.269, 5.176, 10.656], [2.791, 3.688, 18.455], [0.325, 6.489, 15.132], [0.89, -0.466, 20.728], [9.634, 7.639, 22.739], [6.17, 6.058, 19.018], [2.703, 9.231, 14.884], [2.637, 0.95, 21.212], [3.521, 2.123, 16.313], [0.203, 4.338, 14.943], [6.139, -0.42, 22.683], [0.538, 8.006, 16.9], [9.635, 6.199, 21.215], [7.948, 4.339, 17.642], [2.77, 8.666, 12.961], [7.751, 2.699, 18.793], [4.386, 7.313, 20.925], [1.186, 5.522, 16.867], [0.602, 1.395, 18.259], [5.468, 2.322, 14.461], [4.387, 8.787, 22.314], [7.898, 4.785, 20.729], [2.637, -0.419, 22.685], [7.884, 7.311, 20.927], [1.91, 3.271, 15.34], [2.531, 1.026, 18.917], [-0.311, 3.272, 18.549], [6.133, 7.639, 22.741], [4.386, 2.065, 20.922], [6.138, 4.83, 22.684], [4.387, 3.536, 22.312], [0.999, 4.749, 18.682], [7.814, 3.444, 14.639], [9.64, 4.83, 22.689], [2.637, 4.832, 22.686], [2.638, 7.641, 22.739], [7.898, -0.467, 20.729], [0.889, 4.784, 20.73], [9.639, -0.421, 22.686], [8.024, 6.38, 18.14], [0.924, 9.861, 15.412], [7.887, 2.062, 20.926], [2.679, 6.248, 19.042], [7.944, 8.349, 18.051], [2.216, 7.196, 15.121], [0.886, 7.312, 20.928], [5.464, 0.746, 16.748], [2.504, 7.217, 17.185], [2.635, 6.201, 21.214], [6.134, 6.2, 21.215], [0.887, 8.786, 22.314], [3.333, 4.612, 14.963], [8.192, 5.914, 13.593], [8.82, 5.889, 15.989], [4.392, -0.462, 20.728], [9.639, 2.389, 22.736], [7.887, 8.785, 22.314], [6.135, 2.391, 22.738], [0.89, 2.062, 20.925], [0.889, 3.535, 22.314], [8.065, -0.231, 17.756], [2.639, 2.39, 22.738], [6.416, 1.026, 19.031], [4.448, 4.949, 18.652], [6.136, 0.952, 21.213], [9.748, 6.044, 19.048], [5.566, 3.308, 18.435], [7.89, 3.536, 22.313], [4.409, 1.638, 18.241], [8.24, 1.894, 17.031], [9.085, 3.58, 16.112], [9.638, 0.949, 21.212], [4.388, 4.786, 20.728], [0.582, 2.236, 16.458], [7.139, 7.508, 15.234], [-0.268, -0.33, 17.438], [8.072, 8.539, 15.315], [4.371, 5.124, 15.642], [9.26, 1.04, 19.143], [0.38, 9.331, 16.545], [4.145, 5.886, 16.8], [5.675, 4.82, 15.362], [7.984, 9.773, 15.808], [8.219, 6.644, 14.838]]}, "run_times": ["melt and quench of 2 cells with the learned potential PET-MAD, 64 runs (154 atoms): 2,157 to 5,452 s each on 4 vCPUs (AMD EPYC, Intel Xeon).", "r²SCAN relaxation, 128 runs (154 atoms): 102 to 802 s each on 16 vCPUs (AMD EPYC, Intel Xeon).", "HSE06 single point, 4 runs (154 atoms): 323 to 417 s each on 16 vCPUs (AMD EPYC)."]}